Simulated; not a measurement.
{"formula": "Ba4AsSBr2", "space_group": "P2/m", "property": "plasma frequency and Fermi velocity", "method": {"name": "r²SCAN+rVV10", "program": "The DFT code and BoltzTraP2 26.3.1", "known_error": "In our tests on 28 metals, its plasma frequencies missed the measured ones by 13% in the median and were mostly too high, most of all in the magnets Fe and FeSn, at 1.7 and 2.6 times the measured."}, "notes": ["BoltzTraP2 interpolated the bands from 1456 irreducible k-points. The sums over the Fermi surface are at 300 K, without spin–orbit coupling. The plasma frequency is Drude's, unscreened. All electrons are taken to have one mean free path λ, which isn't calculated. Correlations that make electrons heavier are left out."], "structure": {"cell": {"a": 8, "b": 4.651, "c": 8.117, "beta": 109.39}, "sites": [["Ba", "2m", 0.2598, 0, 0.7771], ["Ba", "2n", 0.2432, 0.5, 0.2255], ["As", "1a", 0, 0, 0], ["S", "1e", 0.5, 0.5, 0], ["Br", "1f", 0, 0.5, 0.5], ["Br", "1g", 0.5, 0, 0.5]], "relaxed_in": "r²SCAN+rVV10", "starting_structure": "a calculated one from the Alexandria database"}, "values": {"plasma_frequency_eV": 2.84, "rms_fermi_velocity_1e5_m_per_s": 5.97, "resistivity_times_mean_free_path_1e-16_ohm_m2": 36.7, "lowest_plasma_frequency_eV": 2.8, "highest_plasma_frequency_eV": 2.86, "resistivity_times_mean_free_path_along_best_axis_1e-16_ohm_m2": 36.0, "resistivity_times_mean_free_path_along_worst_axis_1e-16_ohm_m2": 38.3}, "ground_state": {"method": "r²SCAN+rVV10", "program": "dft", "energy_above_hull_meV_per_atom": 0, "magnetic_order": "none"}, "notes_on_the_results": {"notes": ["The plasma frequency is 2.80 eV at 13° from c and 2.86 across that direction, with a root mean square of 2.84. On their own k-mesh, these sums have 0.31 states per eV and atom at the Fermi level.", "The resistivity times λ is 36.0 × 10⁻¹⁶ Ω m² at 4° from [101], 36.1 along b and 38.3 at 4° from [10−1], with a harmonic mean of 36.7."]}, "run_times": {"this_property": ["r²SCAN+rVV10 single point with band energies, 7 runs (8 atoms, 144 k-points): from 6 s (bands at 78 k-points) to 44 s (bands at 540 k-points) on 16 vCPUs, summing to 1.8 min.", "BoltzTraP2, band interpolation and Boltzmann transport, 4 runs (8 atoms, 3 bands): from 3 s (78 irreducible k-points) to 15 s (1,456 irreducible k-points) on 4 vCPUs (AMD EPYC), summing to 25 s.", "Together these used 30 vCPU-minutes."]}}